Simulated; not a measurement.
{"formula": "ErPdBi", "space_group": "F-43m", "property": "relaxed structure and ground state", "method": {"name": "BLYP", "program": "our DFT code", "in_general": "The crystal is relaxed with density functional theory in our DFT code, a plane-wave PAW code, using BLYP, a GGA functional, with spin. DFT starts from a learned potential's guess (PET-MAD or PET-OMat) where that lies near the starting structure, and from the starting structure too where the guess goes far. A few collinear magnetic orders are tried wherever a moment survives, and the relaxation keeps the starting symmetry unless such an order lowers it. All this is at 0 K, for perfectly ordered crystals, without zero-point energy, spin–orbit coupling, a Hubbard U or long-range dispersion forces.", "caveats": ["Holding 4f in the core can leave false steps in formation energy against La and Lu, which keep it in the valence. We haven't measured them in BLYP. A frozen 4f shell overstates the lanthanides' contraction. In our r²SCAN tests against measured cells, insulators' volumes were typically 2% too large with Pr or Nd and 1 to 2% too small with Dy to Tm, against 0.5% too large with Y, La or Lu.", "Our PAW files hold the 4f electrons of Er in the core, as those of a trivalent ion, so its 4f moments and levels are left out unless a method treats that shell by name."]}, "notes": ["Er is calculated as trivalent, with its 4f electrons held in the core, so their moment and levels are left out. Its PAW file is pslibrary's, regenerated by Quantum ESPRESSO 7.5's atomic code with an added f projector that was set by agreement with VASP.", "Holding 4f in the core can leave false steps in formation energy against La and Lu, which keep it in the valence. We haven't measured them in BLYP. A frozen 4f shell overstates the lanthanides' contraction. In our r²SCAN tests against measured cells, insulators' volumes were typically 2% too large with Pr or Nd and 1 to 2% too small with Dy to Tm, against 0.5% too large with Y, La or Lu."], "values": {"volume_Å3_per_atom": 26.34, "density_g_per_cm3": 10.14, "formation_energy_eV_per_atom": -0.925, "band_gap_eV": 0.0, "magnetic_order_without_4f_moments": "none"}, "structure": {"cell": {"a": 6.812}, "sites": [["Er", "4a", 0, 0, 0], ["Pd", "4c", 0.25, 0.25, 0.25], ["Bi", "4b", 0.5, 0.5, 0.5]], "relaxed_in": "BLYP", "starting_structure": "a calculated one from the Materials Project", "before_relaxation": {"space_group": "F-43m", "cell": {"a": 6.642}, "sites": [["Er", "4a", 0, 0, 0], ["Pd", "4c", 0.25, 0.25, 0.25], ["Bi", "4b", 0.5, 0.5, 0.5]]}}, "notes_on_the_results": {"notes": ["Relaxed ErPdBi: space group F-43m, 3 atoms in the primitive cell, 26.34 Å³ per atom, 10.14 g/cm³", "Neighbours: Er has 4 Pd at 2.95 Å and 6 Bi at 3.41 Å. Pd has 4 Er at 2.95 Å and 4 Bi at 2.95 Å. Bi has 4 Pd at 2.95 Å and 6 Er at 3.41 Å.", "Formation energy: −0.925 eV per atom, from hcp Er (space group P6_3/mmc), fcc Pd (space group Fm-3m, ferromagnetic in BLYP, unlike the real metal) and rhombohedral Bi (space group R-3m).", "Magnetism: no moments. No lower state came from starting with parallel spins. Er's 4f moment is left out, since its 4f electrons are held in the core.", "Band gap (BLYP): none, as the valence and conduction bands overlap, by at least 0.03 eV. The density of states at the Fermi level, averaged over about 0.1 eV, is 0.03 per eV per atom."]}, "run_times": {"this_calculation": ["The learned potential PET-OMat, first guess at the structure, which DFT may not use (3 atoms): 15 s on 4 vCPUs (AMD EPYC).", "Our DFT code, BLYP single point, 4 runs (3 atoms): from 2 s (432 k-points, light settings) to 6 s (432 k-points, spin-polarised, light settings) on 4 vCPUs (Intel Xeon), summing to 15 s.", "Our DFT code, BLYP relaxation, 2 runs (3 atoms): 14 s (8×8×8 k-mesh, 6 steps) and 31 s (14×14×14 k-mesh, 4 steps) on 4 vCPUs (Intel Xeon).", "Our DFT code, BLYP single point with band energies, 4 runs (3 atoms, 8×8×8 k-mesh): from 3 s (bands at 7 k-points) to 14 s (bands at 299 k-points) on 4 vCPUs (Intel Xeon), summing to 27 s.", "Together these used 6.8 vCPU-minutes."]}}